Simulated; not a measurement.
{"formula": "Tl3UNp3Se8", "space_group": "R-3m", "property": "a calculation that gave no result", "of": {"calculation": "relaxation and ground state"}, "method": {"name": "r²SCAN+rVV10", "program": "dft"}, "structure": {"left_out_as_possibly_compressed": true, "relaxed_in": null, "starting_structure": "a calculated one from the Alexandria database"}, "notes_on_the_results": {"notes": ["The electrons settled in another state when the bands were calculated."]}, "run_times": {"relaxation_and_ground_state": ["The learned potential PET-OMat, first guess at the structure, which DFT may not use (15 atoms): 11 s on 4 vCPUs (AMD EPYC).", "r²SCAN+rVV10 single point (15 atoms, 25 k-points, spin-polarised): 4.5 min on 4 vCPUs (Intel Xeon).", "r²SCAN+rVV10 single point, 11 runs (spin-polarised): from 57 s (15 atoms, 108 k-points, light settings) to 37 min (30 atoms, 54 k-points, light settings) on 16 vCPUs, summing to 85 min.", "r²SCAN+rVV10 single point (30 atoms, 108 k-points, spin-polarised): 36 min on 32 vCPUs (Intel Xeon).", "r²SCAN+rVV10 relaxation, with its SCF unconverged, 3 runs (spin-polarised): from 5.9 min (15 atoms, 108 k-points) to 14 min (30 atoms, 49 k-points) on 16 vCPUs (Intel Xeon), summing to 32 min.", "r²SCAN+rVV10 relaxation, 4 runs (spin-polarised): from 5.3 min (15 atoms, 6×6×6 k-mesh, 2 steps) to 46 min (15 atoms, 108 k-points, 9 steps) on 16 vCPUs (Intel Xeon), summing to 1.8 h.", "r²SCAN+rVV10 relaxation, 4 runs (30 atoms, spin-polarised): from 56 min (49 k-points, 6 steps) to 1.9 h (108 k-points, 5 steps) on 32 vCPUs (Intel Xeon), summing to 5.7 h.", "r²SCAN+rVV10 single point with band energies, with its SCF unconverged, 3 runs (30 atoms, 108 k-points, bands at 35 k-points, spin-polarised): 13 to 16 min each on 16 vCPUs (Intel Xeon), summing to 43 min.", "r²SCAN+rVV10 single point with band energies, 2 runs (30 atoms, 108 k-points, bands at 35 k-points, spin-polarised): 14 min each on 16 vCPUs (Intel Xeon).", "r²SCAN+rVV10 single point with band energies, 2 runs (30 atoms, 108 k-points, bands at 35 k-points, spin-polarised): 8.8 to 56 min each on 32 vCPUs (Intel Xeon).", "Together these used 316 vCPU-hours."]}}